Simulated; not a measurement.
{"material": "amorphous Ta₇₆Hf₂₄ oxide", "family": "optical oxide films and glasses", "design": {"base": "Ta", "second": "Hf", "second_percent": 24, "third": null, "third_percent": 0, "fourth": null, "fourth_percent": 0}, "nominal_atomic_percent": {"Hf": 7.1, "O": 70.41, "Ta": 22.49}, "method": "One cell of this glass, which learned potentials quenched from the melt and DFT then relaxed. One cell's values scatter about the glass's. Springs kept the hot anions from pairing. So fast a quench leaves more disorder than a real glass has, and the composition may really crystallise or unmix. VASP then calculated the cells in r²SCAN+rVV10 at one k-point, without spin. A cell counts as relaxed if no force is over 0.15 eV/Å. A learned potential proposes how the ions follow a strain or a field, and directions in which it slides are pinned. That can leave one cell's modulus a fifth too high. The moduli are Voigt's averages, an upper bound. Neighbours are counted within 1.32 times the cation's usual distance to its three nearest anions, and their means are over the cations. The mean bond length averages each kind of bond's median. The formation energy is from the elements' crystals and molecules, whose runs had their own cutoff and k-meshes, with no correction. The electrons' responses are plain r²SCAN's. The spectrum is of independent electrons on a finer mesh, with the empty bands raised by HSE06's shift. Tauc's line is fitted where α is 30,000 to 200,000 per cm, and no gap is given where it ends well below the cells' lowest transitions. The index is at 633 nm, from ε∞ in a finite field, with that spectrum's dispersion.", "check_against_measurements": {"summary": "Against measurements on dense films and bulk glasses of oxides and oxynitrides, this method's mean error, and its root-mean-square error in a change, were: density 1% low and 5% (45 cases); Young's modulus 18% low and 21% (29 cases); index 1% high and 3% (34 cases); dielectric constant κ 3% low and 37% (76 cases); Tauc gap 13% low and 23% (31 cases, and 1 with no value). Over amorphous materials of all sorts, they were 1% high and 2% for 50 bond lengths, and 1% high and 13% for 53 coordination numbers. No formation energy or thermal conductivity was compared.", "properties": {"density": {"bar": "met", "least_change_taken_as_resolved": "12%"}, "Young's modulus": {"bar": "missed, with an error in a change of 21% (23% among films), against a bar of 11% and 64% for predicting no change", "least_change_taken_as_resolved": "26%"}, "refractive index": {"bar": "missed, with an error in a change of 4.1% among films, against a bar of 3.5% and 19% for predicting no change", "least_change_taken_as_resolved": "7%"}, "dielectric constant κ": {"bar": "missed, with an error in a change of 37% (45% among films), against a bar of 15% and 90% for predicting no change", "least_change_taken_as_resolved": "57%"}, "Tauc gap": {"bar": "missed, with an error in a change of 23%, against a bar of 9% and 39% for predicting no change", "least_change_taken_as_resolved": "26%"}, "mean bond length": {"bar": "missed, with an error in a change of 2.7% among films, against a bar of 2% and 22% for predicting no change", "least_change_taken_as_resolved": "4%"}, "mean coordination number": {"bar": "missed, with an error in a change of 13% (15% among films), against a bar of 10% and 69% for predicting no change", "least_change_taken_as_resolved": "17%"}}}, "atoms_in_the_cell": {"Hf": 7, "O": 69, "Ta": 22}, "density_g_per_cm3": 7.848, "youngs_modulus_gpa": 99.018, "mean_coordination": 5.655, "mean_bond_length_angstrom": 1.991, "formation_energy_ev_per_atom": -3.181, "static_dielectric_constant": 17.135, "refractive_index": 2.091, "tauc_gap_ev": 4.764, "bulk_modulus_gpa": 72.898, "shear_modulus_gpa": 38.873, "electronic_dielectric_constant": 4.207, "hse06_gap_between_levels_at_gamma_ev": 4.653, "failures": [], "structure_from_the_learned_potential": {"cubic_cell_side_angstrom": 11.056, "positions_angstrom": {"Hf": [[10.027, 10.641, 5.412], [9.374, 4.923, 4.492], [10.591, 5.602, 10.271], [0.71, 4.43, 2.038], [2.857, 9.794, 1.656], [0.304, 0.503, 8.729], [8.265, 3.714, 0.111]], "O": [[7.835, 5.68, 3.204], [7.445, 10.779, 2.719], [5.006, 3.907, 2.227], [1.157, 5.889, 0.488], [5.849, 4.719, 7.979], [2.912, 8.293, 5.567], [9.726, 4.209, 6.385], [0.545, 9.61, 9.584], [4.016, 1.108, 2.274], [3.494, 4.986, 9.245], [5.501, 4.192, 5.082], [6.025, 7.133, 9.467], [9.723, 1.431, 2.478], [10.362, 5.948, 2.808], [2.353, 8.053, 8.17], [0.567, 6.791, 4.922], [8.634, 5.821, 0.407], [4.319, 6.04, 0.295], [10.044, 7.471, 9.881], [5.218, 10.082, 4.913], [2.712, 1.159, 4.857], [1.654, 2.729, 1.443], [3.838, 3.158, 7.42], [2.727, 11.035, 10.999], [10.754, 10.284, 7.185], [10.321, 3.994, 0.631], [8.66, 9.142, 5.22], [9.377, 10.644, 9.129], [2.695, 8.417, 0.024], [8.409, 0.76, 5.063], [8.286, 2.119, 9.878], [6.4, 4.269, 10.695], [1.891, 2.528, 9.4], [0.024, 1.209, 4.936], [5.174, 1.53, 5.813], [2.876, 3.647, 4.426], [6.0, 1.676, 3.429], [4.941, 9.865, 1.402], [4.198, 2.481, 0.013], [6.404, 0.702, 0.288], [7.342, 2.707, 7.207], [0.682, 4.936, 8.849], [0.177, 9.47, 4.34], [1.297, 3.013, 6.748], [3.278, 10.004, 3.586], [8.387, 3.291, 4.119], [2.588, 5.339, 2.474], [8.215, 8.466, 7.861], [0.877, 10.53, 1.819], [1.497, 8.037, 2.237], [2.322, 5.567, 6.798], [7.131, 9.421, 10.392], [0.234, 3.784, 3.922], [5.877, 8.239, 6.949], [4.145, 6.416, 4.446], [10.982, 7.685, 7.307], [2.209, 11.048, 8.329], [10.214, 1.914, 7.9], [9.062, 4.509, 9.271], [8.393, 6.334, 5.643], [3.898, 7.855, 2.406], [4.476, 9.505, 9.15], [0.189, 1.169, 10.731], [6.722, 10.863, 8.397], [8.897, 10.609, 0.562], [6.242, 7.876, 4.37], [7.001, 7.993, 1.605], [9.577, 8.313, 2.429], [7.425, 2.652, 1.603]], "Ta": [[2.445, 1.86, 11.046], [4.17, 4.713, 3.754], [6.741, 9.873, 1.26], [10.459, 0.345, 1.166], [6.173, 8.911, 8.683], [2.883, 6.754, 1.117], [7.749, 0.277, 9.865], [2.255, 4.094, 8.131], [5.335, 5.402, 9.646], [5.45, 2.193, 1.5], [8.425, 6.841, 1.954], [7.454, 7.91, 5.811], [4.429, 0.607, 4.281], [5.532, 3.2, 6.65], [2.549, 9.488, 9.329], [10.004, 8.74, 8.521], [1.653, 7.248, 6.51], [0.111, 7.892, 3.412], [7.993, 1.566, 3.478], [9.02, 3.295, 7.791], [4.34, 8.392, 4.266], [1.34, 2.49, 5.01]]}}, "structure_relaxed_by_dft": {"cubic_cell_side_angstrom": 11.026, "positions_angstrom": {"Hf": [[9.996, 10.621, 5.408], [9.377, 4.942, 4.51], [10.557, 5.607, 10.248], [0.72, 4.444, 2.037], [2.88, 9.777, 1.654], [0.303, 0.513, 8.703], [8.259, 3.706, 0.124]], "O": [[7.829, 5.686, 3.235], [7.475, 10.746, 2.708], [5.011, 3.903, 2.219], [1.158, 5.892, 0.489], [5.856, 4.681, 7.971], [2.85, 8.264, 5.53], [9.698, 4.21, 6.391], [0.525, 9.582, 9.565], [3.976, 1.109, 2.239], [3.494, 4.974, 9.217], [5.528, 4.176, 5.073], [6.022, 7.105, 9.412], [9.715, 1.395, 2.469], [10.331, 5.963, 2.779], [2.319, 8.01, 8.154], [0.463, 6.755, 4.936], [8.607, 5.797, 0.411], [4.325, 6.03, 0.298], [9.972, 7.477, 9.896], [5.22, 10.052, 4.904], [2.679, 1.139, 4.829], [1.651, 2.733, 1.475], [3.826, 3.133, 7.411], [2.731, 10.994, 10.952], [10.725, 10.25, 7.175], [10.302, 3.999, 0.639], [8.707, 9.061, 5.149], [9.333, 10.63, 9.092], [2.689, 8.404, 0.03], [8.361, 0.751, 5.064], [8.248, 2.137, 9.822], [6.382, 4.229, 10.697], [1.87, 2.53, 9.398], [11.025, 1.221, 4.91], [5.149, 1.514, 5.786], [2.888, 3.628, 4.431], [5.981, 1.654, 3.396], [4.954, 9.848, 1.42], [4.18, 2.493, 11.019], [6.367, 0.729, 0.275], [7.326, 2.654, 7.179], [0.68, 4.949, 8.821], [0.228, 9.491, 4.345], [1.283, 2.966, 6.753], [3.273, 9.967, 3.586], [8.426, 3.29, 4.1], [2.597, 5.328, 2.485], [8.156, 8.47, 7.812], [0.885, 10.469, 1.808], [1.524, 8.002, 2.266], [2.308, 5.528, 6.754], [7.071, 9.413, 10.33], [0.244, 3.817, 3.925], [5.811, 8.193, 6.878], [4.161, 6.397, 4.465], [10.924, 7.656, 7.319], [2.2, 11.022, 8.302], [10.179, 1.903, 7.863], [9.043, 4.507, 9.265], [8.329, 6.29, 5.684], [3.915, 7.831, 2.407], [4.451, 9.452, 9.095], [0.184, 1.152, 10.721], [6.675, 10.839, 8.326], [8.809, 10.593, 0.529], [6.255, 7.862, 4.316], [7.011, 7.967, 1.587], [9.585, 8.34, 2.384], [7.427, 2.636, 1.613]], "Ta": [[2.429, 1.851, 0.018], [4.187, 4.698, 3.752], [6.763, 9.837, 1.253], [10.416, 0.289, 1.157], [6.155, 8.877, 8.607], [2.88, 6.739, 1.129], [7.695, 0.296, 9.801], [2.243, 4.074, 8.111], [5.33, 5.38, 9.638], [5.445, 2.184, 1.47], [8.442, 6.818, 1.962], [7.441, 7.893, 5.784], [4.408, 0.603, 4.261], [5.524, 3.178, 6.641], [2.538, 9.461, 9.308], [9.961, 8.733, 8.517], [1.623, 7.213, 6.496], [0.11, 7.91, 3.423], [7.98, 1.573, 3.468], [8.98, 3.283, 7.791], [4.339, 8.367, 4.27], [1.33, 2.492, 4.994]]}}, "run_times": ["melt and quench on the learned potential PET-MAD-S 1.6 (with VASP's single points, to correct its pressure), 6 runs (98 atoms): 4,081 to 8,309 s each on 4 vCPUs (AMD EPYC, Intel Xeon).", "r²SCAN+rVV10 relaxation in VASP, 6 runs (98 atoms): 339 to 2,217 s each on 16 vCPUs (AMD EPYC, Intel Xeon).", "r²SCAN response to a field in VASP, 4 runs (98 atoms): 1,604 to 3,559 s each on 16 vCPUs (AMD EPYC).", "r²SCAN+rVV10 force constants in VASP, 4 runs (98 atoms): 535 to 992 s each on 16 vCPUs (AMD EPYC, Intel Xeon).", "r²SCAN+rVV10 elastic constants in VASP, 6 runs (98 atoms): 892 to 3,254 s each on 16 vCPUs (AMD EPYC, Intel Xeon).", "HSE06 levels in VASP, 4 runs (98 atoms): 195 to 356 s each on 16 vCPUs (AMD EPYC, Intel Xeon).", "r²SCAN optical spectrum in VASP, 4 runs (98 atoms): 756 to 895 s each on 16 vCPUs (AMD EPYC)."]}